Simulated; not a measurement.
{"material": "amorphous SiO₂/largely crystalline HfO₂ with an oxide layer of 75% La and 25% B", "family": "dipole layers between amorphous silica and largely crystalline hafnia", "design": {"dopant": "B", "codopant": "La", "share": 75}, "added_cations_1e14_per_cm2": {"B": 1.81, "La": 5.44}, "method": "Learned potentials made this structure. NEP89 quenched the two films, and PET-MAD relaxed them, and then, with every mass set to 25 u, melted the middle of the stack at 5000 K, held it at 3200 K for 4.5 ps, cooled it to 1400 K in 9 ps and then to 100 K, and relaxed it. r²SCAN at 500 eV (PAW, Γ point, dipole correction) then relaxed it for up to 12 steps, towards 0.12 eV/Å. Atoms tagged 0 stayed where the potentials put them, and those tagged 2 moved as one body. The undoped stacks' and crystalline oxides' values were calculated beforehand in the DFT code, with the same PAW files. A threshold shift is the vacuum step of a blank, which is the same stack with a layer of HfO₂, less this stack's.", "check_against_measurements": "This method missed its check: for six elements, differences between mean shifts were 0.32 V off, where 0.25 was allowed and predicting no change gives 0.44. That supports a large change's direction, and not its size. The other quantities are unchecked.", "limits": "There is no silicon channel, gate metal or fixed charge, and the layer was put at the interface by hand. The potentials have no explicit long-range electrostatics. PET-MAD's energies favour large dipoles more than r²SCAN's do, so it probably exaggerates differences between layers. The slab's free faces can set its gap. The melt's height is fixed by an assumed volume for each oxide, which the added thickness mostly repeats.", "note": "This is one small glass. Its step scatters from glass to glass by 0.6 to 1.2 V, depending on the layer, so only the mean of many is a prediction. A state's shares are as the DFT code divides it among the atoms, and another division would give other shares.", "zero_of_the_shifts": "The blank only adds HfO₂ to HfO₂, which should shift nothing, yet its vacuum step lies 0.26 ± 0.05 V from that of the stack with no layer, for an unknown cause. So the zero of these shifts is unsure by about that much, and those from the blank were mostly more negative than the measured ones.", "threshold_shift_of_all_cells_V": {"mean": -0.609, "standard_error": 0.068, "cells": 127, "mean_from_the_stack_with_no_layer": -0.345}, "r2SCAN": {"vacuum_step_hafnia_less_silica_eV": -1.58, "slab_gap_eV": 3.715, "highest_filled_state_shares": {"O": 0.94, "Si": 0.02, "Hf": 0.01, "La": 0.03, "B": 0.0}, "lowest_empty_state_shares": {"O": 0.42, "Si": 0.0, "Hf": 0.58, "La": 0.0, "B": 0.0}, "threshold_shift_V": 1.033, "largest_force_left_eV_per_angstrom": 0.097, "dopants": {"B": {"effective_coordination_number": 2.93, "oxygen_bond_angstrom": 1.371, "share_of_its_oxygens_on_Si": 0.5, "share_of_its_oxygens_on_Hf": 0.17}, "La": {"effective_coordination_number": 5.92, "oxygen_bond_angstrom": 2.454, "share_of_its_oxygens_on_Si": 0.71, "share_of_its_oxygens_on_Hf": 0.36}}, "Si_O_Si_bridges": 36, "oxygens_on_one_Si": 24, "O_O_bonds": 0}, "structure_from_the_learned_potentials": {"cell_angstrom": [10.5, 10.5, 29.0], "elements": "O O Si Si O O O O O Si O O O Si Si Si O O Si O Si O O Si O Si O Si O O O O O O O Si Si O Si O Si Si Si O O O Si Si O Si O O O O Si O O Si O O O O O O Si O O O O O Si O Hf O O O O Hf Hf Hf O O O O O Hf O Hf O Hf O O O O Hf Hf O O Hf O O O Hf Hf Hf O O O O Hf O O Hf O O Hf Hf O O O O O O O O Hf O Hf O O O O Hf O O O Hf Hf O Hf O O Hf O O O La La B La La O O B O O O La O O O La O O", "tags": "01011100010100111110101100111011011000000010000101000001101110110101001122121222111121212111222212121112122211222112112212211112111212212221121211111111111111111111", "positions_angstrom": [[4.548, 9.423, 6.085], [9.832, 3.399, 9.185], [1.286, 8.733, 8.694], [0.265, 2.114, 9.689], [7.131, 2.576, 15.516], [3.877, 1.228, 10.772], [8.358, 1.677, 8.255], [8.595, 7.397, 7.548], [8.01, 4.345, 7.36], [4.484, 6.838, 10.005], [7.079, 8.586, 5.595], [9.883, 0.916, 10.413], [4.397, 6.359, 8.472], [4.321, 5.8, 6.975], [10.448, 0.107, 15.411], [2.291, 8.786, 11.36], [9.106, 9.007, 9.672], [9.974, 9.356, 12.201], [7.222, 6.612, 11.027], [0.946, 1.65, 8.237], [9.327, 7.532, 9.017], [2.76, 8.645, 8.006], [5.936, 1.174, 9.483], [5.198, 4.388, 11.246], [8.089, 6.135, 5.369], [7.242, 4.876, 6.016], [2.507, 3.203, 14.688], [4.5, 2.046, 9.551], [10.15, 9.036, 15.52], [6.336, 0.711, 5.113], [1.323, 0.676, 14.736], [3.581, 8.073, 10.576], [6.229, 2.314, 7.152], [7.673, 10.3, 11.512], [1.417, 5.571, 15.392], [0.662, 1.818, 6.626], [0.393, 9.435, 6.019], [3.767, 2.085, 8.087], [6.037, 2.273, 5.555], [2.039, 2.406, 6.05], [8.977, 3.139, 7.824], [6.831, 1.205, 8.153], [7.306, 5.608, 16.425], [0.237, 0.528, 5.72], [6.647, 10.227, 7.532], [4.456, 2.57, 5.414], [3.451, 2.866, 6.669], [4.765, 10.061, 15.141], [1.895, 8.942, 5.577], [1.128, 4.012, 15.104], [9.952, 2.892, 6.541], [6.951, 3.549, 5.043], [3.434, 4.455, 6.952], [9.718, 8.455, 5.426], [8.378, 7.651, 5.961], [4.988, 3.547, 9.868], [1.324, 2.548, 10.793], [3.227, 8.516, 6.432], [9.821, 5.512, 18.539], [0.897, 3.278, 16.603], [6.006, 7.43, 10.178], [3.613, 6.975, 6.105], [6.693, 5.073, 11.238], [4.188, 5.659, 11.053], [6.135, 9.835, 6.034], [8.558, 6.544, 10.067], [0.512, 7.299, 8.87], [2.059, 7.94, 17.014], [0.296, 9.447, 7.632], [5.799, 5.492, 6.409], [9.159, 10.058, 10.93], [1.496, 9.482, 10.1], [1.468, 0.138, 22.427], [5.302, 8.892, 21.948], [10.298, 8.564, 18.796], [0.099, 0.142, 23.9], [2.716, 7.235, 20.316], [9.305, 1.888, 23.527], [1.467, 7.138, 22.426], [9.305, 8.886, 23.53], [7.72, 7.135, 16.075], [9.111, 0.838, 14.898], [1.819, 1.871, 18.51], [7.693, 9.237, 18.205], [5.348, 7.141, 23.906], [8.278, 5.272, 19.789], [8.159, 0.138, 23.956], [3.095, 5.284, 19.851], [2.579, 1.888, 22.144], [9.008, 2.75, 15.815], [1.73, 3.668, 20.348], [4.247, 3.441, 19.845], [0.1, 7.141, 23.901], [8.159, 3.638, 23.954], [4.052, 8.886, 23.531], [6.716, 7.138, 22.432], [10.343, 3.455, 14.334], [0.052, 5.394, 21.943], [0.727, 10.292, 18.643], [7.827, 1.888, 22.144], [1.282, 7.756, 12.087], [7.161, 0.098, 20.324], [5.555, 3.686, 18.323], [1.467, 3.638, 22.427], [3.761, 8.996, 20.241], [8.159, 7.137, 23.957], [5.348, 0.14, 23.905], [7.828, 5.389, 22.143], [5.614, 9.698, 13.815], [3.095, 1.852, 20.027], [7.83, 8.887, 22.144], [5.348, 3.64, 23.906], [4.051, 5.387, 23.532], [9.175, 2.635, 17.893], [4.54, 5.536, 18.508], [4.052, 1.887, 23.533], [6.025, 10.265, 18.344], [3.913, 0.953, 14.975], [0.053, 8.892, 21.944], [5.301, 5.393, 21.949], [2.632, 10.219, 17.254], [0.099, 3.639, 23.899], [2.907, 3.639, 23.954], [1.933, 5.191, 18.272], [7.152, 5.137, 18.057], [8.215, 1.984, 19.633], [4.911, 8.573, 18.783], [6.717, 0.137, 22.433], [2.023, 10.384, 20.286], [8.634, 4.797, 15.955], [0.26, 0.685, 16.919], [2.907, 0.138, 23.955], [2.371, 1.68, 16.37], [0.052, 1.893, 21.942], [2.581, 8.888, 22.14], [9.658, 0.457, 19.678], [9.304, 5.388, 23.529], [6.716, 3.638, 22.432], [5.301, 1.893, 21.948], [0.39, 3.766, 18.659], [9.876, 7.376, 13.507], [2.906, 7.138, 23.954], [8.594, 9.018, 19.874], [2.58, 5.388, 22.142], [4.103, 2.884, 17.05], [7.764, 7.165, 20.33], [8.04, 8.726, 14.129], [3.482, 6.116, 16.558], [0.035, 8.086, 12.619], [5.205, 3.069, 14.752], [10.238, 6.974, 16.58], [7.261, 7.474, 12.365], [6.564, 1.848, 18.389], [2.773, 9.011, 16.605], [5.753, 10.253, 16.397], [6.915, 3.702, 20.2], [3.715, 8.823, 15.594], [2.282, 1.634, 12.568], [9.444, 3.568, 20.174], [2.969, 9.846, 12.332], [4.83, 3.508, 12.52], [5.454, 9.847, 11.449], [5.788, 5.147, 15.958], [4.424, 0.423, 19.666]]}, "structure_after_r2SCAN": {"cell_angstrom": [10.5, 10.5, 29.0], "elements": "O O Si Si O O O O O Si O O O Si Si Si O O Si O Si O O Si O Si O Si O O O O O O O Si Si O Si O Si Si Si O O O Si Si O Si O O O O Si O O Si O O O O O O Si O O O O O Si O Hf O O O O Hf Hf Hf O O O O O Hf O Hf O Hf O O O O Hf Hf O O Hf O O O Hf Hf Hf O O O O Hf O O Hf O O Hf Hf O O O O O O O O Hf O Hf O O O O Hf O O O Hf Hf O Hf O O Hf O O O La La B La La O O B O O O La O O O La O O", "tags": "01011100010100111110101100111011011000000010000101000001101110110101001122121222111121212111222212121112122211222112112212211112111212212221121211111111111111111111", "positions_angstrom": [[4.548, 9.423, 6.085], [9.832, 3.421, 9.173], [1.286, 8.733, 8.694], [0.313, 2.176, 9.676], [7.567, 3.11, 15.311], [3.922, 1.308, 10.69], [8.358, 1.677, 8.255], [8.595, 7.397, 7.548], [8.01, 4.345, 7.36], [4.52, 6.873, 9.985], [7.079, 8.586, 5.595], [9.979, 0.957, 10.403], [4.397, 6.359, 8.472], [4.321, 5.8, 6.975], [10.759, 0.592, 15.168], [2.403, 8.9, 11.34], [9.125, 9.042, 9.631], [10.075, 9.358, 12.118], [7.276, 6.678, 11.04], [0.946, 1.65, 8.237], [9.34, 7.548, 9.006], [2.76, 8.645, 8.006], [5.975, 1.219, 9.492], [5.261, 4.43, 11.152], [8.089, 6.135, 5.369], [7.242, 4.876, 6.016], [2.937, 3.613, 14.505], [4.557, 2.127, 9.496], [10.389, 9.546, 15.213], [6.336, 0.711, 5.113], [1.691, 1.084, 14.549], [3.651, 8.129, 10.541], [6.229, 2.314, 7.152], [7.798, 10.363, 11.518], [1.93, 6.034, 15.057], [0.662, 1.818, 6.626], [0.393, 9.435, 6.019], [3.767, 2.085, 8.087], [6.037, 2.273, 5.555], [2.039, 2.406, 6.05], [8.977, 3.139, 7.824], [6.831, 1.205, 8.153], [7.665, 6.072, 16.111], [0.237, 0.528, 5.72], [6.647, 10.227, 7.532], [4.456, 2.57, 5.414], [3.451, 2.866, 6.669], [5.102, 10.49, 14.941], [1.895, 8.942, 5.577], [1.578, 4.486, 14.81], [9.952, 2.892, 6.541], [6.951, 3.549, 5.043], [3.434, 4.455, 6.952], [9.718, 8.455, 5.426], [8.378, 7.651, 5.961], [5.098, 3.63, 9.742], [1.399, 2.682, 10.71], [3.227, 8.516, 6.432], [10.237, 6.028, 18.193], [1.249, 3.79, 16.308], [6.049, 7.446, 10.157], [3.613, 6.975, 6.105], [6.73, 5.141, 11.285], [4.22, 5.686, 11.029], [6.135, 9.835, 6.034], [8.588, 6.568, 10.065], [0.512, 7.299, 8.87], [2.357, 8.419, 16.744], [0.296, 9.447, 7.632], [5.799, 5.492, 6.409], [9.25, 10.101, 10.872], [1.523, 9.494, 10.09], [1.967, 0.664, 22.1], [5.802, 9.418, 21.621], [10.702, 9.07, 18.564], [0.599, 0.668, 23.573], [3.178, 7.763, 19.989], [9.804, 2.413, 23.2], [1.966, 7.664, 22.099], [9.804, 9.412, 23.203], [7.992, 7.622, 15.824], [9.518, 1.419, 14.588], [2.178, 2.393, 18.214], [8.131, 9.789, 17.878], [5.847, 7.667, 23.579], [8.708, 5.797, 19.439], [8.659, 0.663, 23.628], [3.532, 5.803, 19.524], [3.079, 2.414, 21.816], [9.459, 3.288, 15.52], [2.177, 4.187, 20.031], [4.687, 3.97, 19.596], [0.6, 7.666, 23.574], [8.659, 4.164, 23.627], [4.551, 9.412, 23.204], [7.216, 7.664, 22.105], [10.808, 3.963, 14.002], [0.552, 5.92, 21.616], [1.113, 10.78, 18.39], [8.327, 2.414, 21.817], [1.462, 7.86, 12.148], [7.577, 0.615, 20.011], [5.987, 4.172, 18.07], [1.966, 4.164, 22.099], [4.233, 9.529, 19.913], [8.658, 7.663, 23.63], [5.847, 0.666, 23.578], [8.328, 5.915, 21.816], [5.852, 10.013, 13.604], [3.512, 2.381, 19.679], [8.33, 9.413, 21.817], [5.848, 4.166, 23.579], [4.551, 5.913, 23.205], [9.59, 3.167, 17.611], [4.976, 6.045, 18.197], [4.552, 2.412, 23.206], [6.47, 10.806, 18.038], [4.246, 1.357, 14.748], [0.552, 9.418, 21.616], [5.801, 5.918, 21.622], [2.997, 10.691, 17.057], [0.599, 4.165, 23.572], [3.406, 4.165, 23.627], [2.378, 5.683, 17.952], [7.561, 5.603, 17.734], [8.667, 2.511, 19.334], [5.364, 9.101, 18.457], [7.216, 0.663, 22.106], [2.466, 10.929, 19.986], [9.028, 5.328, 15.618], [0.582, 1.154, 16.679], [3.407, 0.663, 23.628], [2.732, 2.15, 16.142], [0.552, 2.419, 21.614], [3.08, 9.414, 21.813], [10.072, 0.975, 19.427], [9.803, 5.914, 23.201], [7.215, 4.164, 22.105], [5.8, 2.419, 21.621], [0.813, 4.301, 18.366], [10.089, 7.531, 13.614], [3.406, 7.664, 23.626], [9.004, 9.532, 19.556], [3.079, 5.914, 21.815], [4.517, 3.267, 16.86], [8.166, 7.678, 20.005], [8.218, 9.123, 13.92], [3.914, 6.668, 16.252], [0.21, 8.177, 12.642], [5.604, 3.434, 14.579], [10.608, 7.402, 16.094], [7.368, 7.584, 12.339], [7.01, 2.359, 18.106], [3.115, 9.478, 16.416], [6.194, 10.771, 16.079], [7.358, 4.226, 19.888], [4.111, 9.256, 15.462], [2.568, 1.992, 12.472], [9.885, 4.112, 19.885], [3.124, 9.973, 12.254], [4.864, 3.463, 12.35], [5.513, 9.92, 11.323], [6.153, 5.592, 15.644], [4.858, 0.952, 19.35]]}, "run_times": ["melt and quench of 2 cells with the learned potential PET-MAD, 64 runs (164 atoms): 2,073 to 5,187 s each on 4 vCPUs (AMD EPYC, Intel Xeon).", "r²SCAN relaxation, 127 runs (164 atoms): 141 to 1,256 s each on 16 vCPUs (AMD EPYC, Intel Xeon).", "HSE06 single point, 4 runs (164 atoms): 614 to 1,033 s each on 16 vCPUs (Intel Xeon)."]}